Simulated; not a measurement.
{"material": "amorphous Ti₀.₇Ga₀.₃O₁.₈₅ on Si", "family": "amorphous insulators on silicon, germanium and other cubic channels", "design": {"channel": "Si", "host": "Ti", "guest": "Ga", "share": 0.3, "nitrogen": 0}, "what": "one periodic stack of amorphous Ti₀.₇Ga₀.₃O₁.₈₅ and Si(001), with two interfaces", "formula": "Ga12Ti28O90Si88", "method": "A stack is periodic, with two abrupt interfaces on Si(001), and has no native oxide, interlayer, hydrogen or fixed charge. The insulator has just enough extra anions to take the electrons of the faces' cut bonds. The insulator was melted and quenched between the faces by the learned potential PET-MAD, with every mass set to 25 u, under restraints that keep the channel whole, its back bonds free of anions, the anions apart and the film unpolarised. Then r²SCAN relaxed it for up to about eight steps at one k-point, with the channel's inner planes held, and lined up the two sides by the potentials at their atoms. The insulator's edges are medians over 6 cells of the glass alone, which PET-MAD quenched and r²SCAN relaxed. They are from PBE0 with 1/ε∞ of exact exchange, in one snapshot of PET-MAD's zero-point and 300 K vibrations. The channel's edges are HSE06's at r²SCAN's lattice, with the valence edge raised as spin–orbit coupling raises r²SCAN's. The code is our DFT code, but for the channel's lattice and spin–orbit shift and the glass's ε∞, which are VASP's.", "check_against_measurements": {"summary": "This method failed its check, against internal photoemission from one group on 12 channels and photoemission from seven groups on silicon. Between channels, a change in the insulator's conduction edge over the channel's valence edge was 0.68 eV off (root mean square), where 0.5 was allowed and predicting no change gives 0.70. A change of insulator was 0.69 eV off for electrons, against 0.64, and 0.87 for holes, against 0.92. Without silica, both were about twice as far off as predicting no change. Against internal photoemission, the conduction edges of insulators other than silica lay 0.5 eV too low on silicon, on average, and 0.5 eV too high on germanium. Barriers for holes were 0.7 eV too high on average, and Al₂O₃'s and HfO₂'s on silicon 0.9 to 2.3 eV too high. Nine of the alloy channels weren't compared, SiGe among them. The channel's gap, which the barrier for electrons subtracts, is unchecked, as are the density, the permittivity and the bonds.", "properties": {}}, "caveats": ["The potential feels no long-range field, and it sets where the ions near the interface end up, and so the interface's dipole. Melting eight pairs again in r²SCAN moved their mean barriers by up to 0.7 eV, and the standard errors leave that out.", "A stack has a gap if r²SCAN gives it over 0.3 eV at its one k-point. The others are averaged in, and the mean is unsound if they are the majority.", "By our own rule, a cell is partly crystallised if its cations' strongest Bragg peak is over half a perfect crystal's. Glassy ones have 0.15 to 0.4 of it, and some lie between.", "The hybrid's gaps of these glasses can miss those of real films by about 2 eV either way. Silica's is 9.9 eV against a measured 8.9 (Afanas'ev and Stesmans, 2000)."], "against_photoemission": "This very pair wasn't compared. In the check's TiO₂ on Si, the barrier for holes is 1.13 eV above one group's measured value. This design may miss by another amount.", "this_stack": {"electron_barrier_ev": 0.356, "hole_barrier_ev": 3.547, "r2scan_gap_at_one_k_point_ev": 0.36}, "mean_of_all_stacks": {"electron_barrier_ev": 0.224, "hole_barrier_ev": 3.679, "percent_with_a_gap": 50.0}, "partly_crystallised": false, "strongest_bragg_peak_of_the_cations": 0.318, "mean_atom_of_the_channel_faces": {"bonds_to_insulator_anions": 2.0, "bonds_to_insulator_cations": 0.0, "bonds_along_the_face": 0.0, "share_with_under_four_bonds": 0.0}, "largest_force_left_ev_angstrom": 0.142, "quench_ps": 14.7, "structure_from_learned_potential": {"lattice_angstrom": [[10.88, 0.0, 0.0], [0.0, 10.88, 0.0], [0.0, 0.0, 30.096]], "sites_fractional": [["Si", 0.983, 0.9686, 0.4468], ["Si", 0.2753, 0.2735, 0.4529], ["Si", 0.022, 0.5149, 0.4597], ["Si", 0.2289, 0.7231, 0.452], ["Si", 0.5327, 0.0198, 0.4551], ["Si", 0.7299, 0.2325, 0.4475], ["Si", 0.4819, 0.4766, 0.45], ["Si", 0.7772, 0.7663, 0.4506], ["Si", 0.1249, 0.375, 0.4101], ["Si", 0.3788, 0.1212, 0.4105], ["Si", 0.1271, 0.8643, 0.4044], ["Si", 0.3737, 0.6211, 0.407], ["Si", 0.6197, 0.37, 0.4038], ["Si", 0.8757, 0.1208, 0.4063], ["Si", 0.629, 0.874, 0.408], ["Si", 0.8792, 0.6151, 0.4095], ["Si", 0.0009, 0.2506, 0.3632], ["Si", 0.2517, 0.9994, 0.3632], ["Si", 0.9972, 0.7426, 0.3611], ["Si", 0.2471, 0.4983, 0.3619], ["Si", 0.4945, 0.2449, 0.3607], ["Si", 0.7498, 0.9984, 0.3609], ["Si", 0.4996, 0.7501, 0.3631], ["Si", 0.7498, 0.4985, 0.3625], ["Si", 0.125, 0.125, 0.3163], ["Si", 0.375, 0.375, 0.3163], ["Si", 0.125, 0.625, 0.3163], ["Si", 0.375, 0.875, 0.3163], ["Si", 0.625, 0.125, 0.3163], ["Si", 0.875, 0.375, 0.3163], ["Si", 0.625, 0.625, 0.3163], ["Si", 0.875, 0.875, 0.3163], ["Si", 0.0, 0.0, 0.2711], ["Si", 0.25, 0.25, 0.2711], ["Si", 0.0, 0.5, 0.2711], ["Si", 0.25, 0.75, 0.2711], ["Si", 0.5, 0.0, 0.2711], ["Si", 0.75, 0.25, 0.2711], ["Si", 0.5, 0.5, 0.2711], ["Si", 0.75, 0.75, 0.2711], ["Si", 0.125, 0.375, 0.2259], ["Si", 0.375, 0.125, 0.2259], ["Si", 0.125, 0.875, 0.2259], ["Si", 0.375, 0.625, 0.2259], ["Si", 0.625, 0.375, 0.2259], ["Si", 0.875, 0.125, 0.2259], ["Si", 0.625, 0.875, 0.2259], ["Si", 0.875, 0.625, 0.2259], ["Si", 0.0, 0.25, 0.1807], ["Si", 0.25, 0.0, 0.1807], ["Si", 0.0, 0.75, 0.1807], ["Si", 0.25, 0.5, 0.1807], ["Si", 0.5, 0.25, 0.1807], ["Si", 0.75, 0.0, 0.1807], ["Si", 0.5, 0.75, 0.1807], ["Si", 0.75, 0.5, 0.1807], ["Si", 0.125, 0.125, 0.1356], ["Si", 0.375, 0.375, 0.1356], ["Si", 0.125, 0.625, 0.1356], ["Si", 0.375, 0.875, 0.1356], ["Si", 0.625, 0.125, 0.1356], ["Si", 0.875, 0.375, 0.1356], ["Si", 0.625, 0.625, 0.1356], ["Si", 0.875, 0.875, 0.1356], ["Si", 0.999, 0.9975, 0.0886], ["Si", 0.2547, 0.2484, 0.0898], ["Si", 0.0013, 0.4967, 0.0909], ["Si", 0.2501, 0.7521, 0.0896], ["Si", 0.4994, 0.9975, 0.0898], ["Si", 0.7522, 0.2471, 0.0896], ["Si", 0.4986, 0.4971, 0.0896], ["Si", 0.7509, 0.751, 0.09], ["Si", 0.1292, 0.3747, 0.0458], ["Si", 0.3771, 0.1209, 0.0433], ["Si", 0.1242, 0.8717, 0.0424], ["Si", 0.373, 0.6245, 0.0449], ["Si", 0.6202, 0.3646, 0.0449], ["Si", 0.8714, 0.1197, 0.0424], ["Si", 0.6242, 0.8741, 0.0441], ["Si", 0.8765, 0.6214, 0.0464], ["Si", 0.0219, 0.2307, 0.0026], ["Si", 0.2289, 0.0206, 0.9982], ["Si", 0.0186, 0.7209, 0.9994], ["Si", 0.231, 0.5195, 0.9996], ["Si", 0.5217, 0.2191, 0.9961], ["Si", 0.7279, 0.0108, 0.9956], ["Si", 0.5189, 0.7267, 0.0005], ["Si", 0.7272, 0.514, 0.0054], ["O", 0.1111, 0.1678, 0.8831], ["Ti", 0.0567, 0.5291, 0.5713], ["Ti", 0.5263, 0.0623, 0.6594], ["O", 0.2213, 0.5178, 0.5601], ["Ti", 0.8746, 0.3257, 0.5379], ["Ga", 0.2277, 0.1399, 0.6322], ["O", 0.969, 0.3892, 0.591], ["O", 0.9749, 0.38, 0.7058], ["O", 0.765, 0.9983, 0.6926], ["Ga", 0.8301, 0.1499, 0.6978], ["Ti", 0.2663, 0.2354, 0.8295], ["O", 0.7584, 0.4393, 0.8583], ["O", 0.7009, 0.6927, 0.9099], ["O", 0.6331, 0.1284, 0.4676], ["O", 0.7092, 0.6587, 0.8163], ["O", 0.5935, 0.94, 0.6205], ["O", 0.8411, 0.7291, 0.7369], ["O", 0.5455, 0.5391, 0.4934], ["O", 0.4788, 0.7715, 0.9505], ["Ti", 0.9807, 0.2714, 0.8961], ["Ga", 0.2937, 0.863, 0.6579], ["O", 0.6207, 0.4429, 0.6518], ["Ti", 0.0401, 0.3328, 0.6522], ["Ti", 0.6298, 0.6285, 0.5338], ["O", 0.2727, 0.9871, 0.9482], ["O", 0.8807, 0.9574, 0.5777], ["O", 0.7988, 0.3221, 0.4823], ["O", 0.681, 0.5379, 0.733], ["O", 0.5127, 0.7377, 0.5538], ["O", 0.9856, 0.6787, 0.5718], ["Ti", 0.7455, 0.2618, 0.836], ["O", 0.7179, 0.25, 0.725], ["O", 0.5785, 0.6694, 0.6594], ["O", 0.9594, 0.186, 0.5369], ["Ti", 0.357, 0.6644, 0.8013], ["O", 0.8861, 0.4972, 0.7748], ["Ti", 0.5793, 0.2466, 0.7543], ["O", 0.4632, 0.3574, 0.5819], ["O", 0.1804, 0.9859, 0.6623], ["O", 0.5335, 0.4948, 0.9056], ["Ti", 0.3753, 0.8695, 0.5359], ["O", 0.0282, 0.9022, 0.726], ["O", 0.3672, 0.8278, 0.6038], ["O", 0.2757, 0.5155, 0.8071], ["Ga", 0.8373, 0.7693, 0.8059], ["O", 0.5063, 0.1116, 0.7228], ["O", 0.8961, 0.7947, 0.8665], ["Ga", 0.4049, 0.9825, 0.7433], ["O", 0.0585, 0.6134, 0.7221], ["O", 0.1077, 0.1017, 0.5903], ["O", 0.1222, 0.1244, 0.9897], ["O", 0.6324, 0.14, 0.8094], ["O", 0.4334, 0.9065, 0.6885], ["O", 0.4869, 0.9495, 0.4998], ["O", 0.251, 0.7743, 0.7786], ["Ti", 0.6942, 0.5185, 0.9063], ["Ti", 0.3434, 0.4189, 0.7589], ["O", 0.77, 0.4644, 0.9561], ["Ti", 0.106, 0.7622, 0.7479], ["O", 0.91, 0.2012, 0.6441], ["O", 0.9704, 0.139, 0.7353], ["O", 0.4835, 0.375, 0.7217], ["O", 0.7355, 0.7083, 0.4981], ["Ga", 0.9333, 0.1073, 0.5932], ["Ti", 0.1168, 0.0558, 0.7157], ["O", 0.6883, 0.5044, 0.5729], ["O", 0.3799, 0.3754, 0.4664], ["O", 0.4285, 0.5863, 0.7501], ["Ga", 0.0634, 0.7619, 0.8599], ["O", 0.353, 0.5324, 0.6485], ["O", 0.2915, 0.7759, 0.4974], ["O", 0.6183, 0.193, 0.6401], ["O", 0.1368, 0.908, 0.8693], ["Ti", 0.5438, 0.5297, 0.7027], ["O", 0.4456, 0.6987, 0.8503], ["Ti", 0.2116, 0.0314, 0.8925], ["O", 0.6245, 0.3686, 0.7985], ["Ga", 0.1774, 0.4875, 0.863], ["Ga", 0.996, 0.2963, 0.7619], ["O", 0.2229, 0.7363, 0.689], ["Ti", 0.32, 0.4316, 0.5994], ["Ti", 0.7103, 0.5789, 0.6292], ["O", 0.6228, 0.6185, 0.9935], ["O", 0.2169, 0.3112, 0.6155], ["Ti", 0.5395, 0.7913, 0.615], ["O", 0.3901, 0.1049, 0.6324], ["O", 0.8785, 0.8713, 0.4635], ["O", 0.9849, 0.4706, 0.5109], ["O", 0.7738, 0.9437, 0.9509], ["O", 0.9628, 0.7608, 0.9524], ["O", 0.0626, 0.0073, 0.4899], ["O", 0.9801, 0.2906, 0.9558], ["Ti", 0.6191, 0.9681, 0.8161], ["O", 0.9123, 0.8049, 0.6509], ["O", 0.3205, 0.0889, 0.8507], ["Ti", 0.8919, 0.5715, 0.7197], ["O", 0.1245, 0.6197, 0.9881], ["O", 0.2297, 0.4347, 0.7176], ["O", 0.1242, 0.6239, 0.4678], ["O", 0.7159, 0.7294, 0.5935], ["O", 0.8736, 0.268, 0.8026], ["O", 0.1008, 0.512, 0.6387], ["Ti", 0.1432, 0.1002, 0.5292], ["Ti", 0.5437, 0.759, 0.8944], ["O", 0.1357, 0.2067, 0.6805], ["O", 0.0308, 0.4134, 0.8723], ["O", 0.1785, 0.6493, 0.8712], ["O", 0.2741, 0.998, 0.5406], ["O", 0.4897, 0.9065, 0.7864], ["O", 0.2461, 0.0387, 0.7506], ["O", 0.0127, 0.7457, 0.7988], ["O", 0.7604, 0.9146, 0.7942], ["O", 0.8225, 0.2112, 0.886], ["O", 0.2147, 0.2263, 0.4993], ["O", 0.387, 0.2723, 0.7889], ["Ga", 0.4021, 0.3969, 0.9214], ["O", 0.4649, 0.267, 0.95], ["Ti", 0.6162, 0.3259, 0.6045], ["Ti", 0.8799, 0.8004, 0.595], ["Ti", 0.2071, 0.568, 0.6798], ["O", 0.1431, 0.2901, 0.7923], ["O", 0.5952, 0.9017, 0.8728], ["O", 0.2964, 0.3604, 0.8732], ["Ti", 0.7298, 0.5075, 0.7966], ["Ga", 0.8294, 0.8108, 0.9217], ["O", 0.8464, 0.5564, 0.6598], ["Ga", 0.8634, 0.8713, 0.7041], ["O", 0.6265, 0.1171, 0.9832], ["O", 0.284, 0.473, 0.9529], ["O", 0.744, 0.2711, 0.5692]]}, "structure_after_r2scan": {"lattice_angstrom": [[10.88, 0.0, 0.0], [0.0, 10.88, 0.0], [0.0, 0.0, 30.096]], "sites_fractional": [["Si", 0.9837, 0.9756, 0.4465], ["Si", 0.2771, 0.2787, 0.4519], ["Si", 0.0249, 0.5266, 0.4575], ["Si", 0.2328, 0.7307, 0.4513], ["Si", 0.5347, 0.0286, 0.4544], ["Si", 0.7314, 0.2379, 0.4469], ["Si", 0.4804, 0.4811, 0.4481], ["Si", 0.7797, 0.7756, 0.4478], ["Si", 0.1251, 0.3796, 0.4103], ["Si", 0.3795, 0.1257, 0.4103], ["Si", 0.1289, 0.8712, 0.4048], ["Si", 0.3741, 0.6263, 0.4061], ["Si", 0.6212, 0.3747, 0.4036], ["Si", 0.8769, 0.1262, 0.4063], ["Si", 0.6282, 0.8805, 0.4076], ["Si", 0.88, 0.6214, 0.4085], ["Si", 0.0027, 0.2533, 0.3627], ["Si", 0.2539, 0.0024, 0.3626], ["Si", 0.0008, 0.7469, 0.3608], ["Si", 0.2483, 0.5003, 0.3615], ["Si", 0.4968, 0.2476, 0.3605], ["Si", 0.752, 0.0017, 0.3606], ["Si", 0.5017, 0.753, 0.3624], ["Si", 0.7517, 0.5011, 0.3619], ["Si", 0.125, 0.125, 0.3163], ["Si", 0.375, 0.375, 0.3163], ["Si", 0.125, 0.625, 0.3163], ["Si", 0.375, 0.875, 0.3163], ["Si", 0.625, 0.125, 0.3163], ["Si", 0.875, 0.375, 0.3163], ["Si", 0.625, 0.625, 0.3163], ["Si", 0.875, 0.875, 0.3163], ["Si", 0.0, 0.0, 0.2711], ["Si", 0.25, 0.25, 0.2711], ["Si", 0.0, 0.5, 0.2711], ["Si", 0.25, 0.75, 0.2711], ["Si", 0.5, 0.0, 0.2711], ["Si", 0.75, 0.25, 0.2711], ["Si", 0.5, 0.5, 0.2711], ["Si", 0.75, 0.75, 0.2711], ["Si", 0.125, 0.375, 0.2259], ["Si", 0.375, 0.125, 0.2259], ["Si", 0.125, 0.875, 0.2259], ["Si", 0.375, 0.625, 0.2259], ["Si", 0.625, 0.375, 0.2259], ["Si", 0.875, 0.125, 0.2259], ["Si", 0.625, 0.875, 0.2259], ["Si", 0.875, 0.625, 0.2259], ["Si", 0.0, 0.25, 0.1807], ["Si", 0.25, 0.0, 0.1807], ["Si", 0.0, 0.75, 0.1807], ["Si", 0.25, 0.5, 0.1807], ["Si", 0.5, 0.25, 0.1807], ["Si", 0.75, 0.0, 0.1807], ["Si", 0.5, 0.75, 0.1807], ["Si", 0.75, 0.5, 0.1807], ["Si", 0.125, 0.125, 0.1356], ["Si", 0.375, 0.375, 0.1356], ["Si", 0.125, 0.625, 0.1356], ["Si", 0.375, 0.875, 0.1356], ["Si", 0.625, 0.125, 0.1356], ["Si", 0.875, 0.375, 0.1356], ["Si", 0.625, 0.625, 0.1356], ["Si", 0.875, 0.875, 0.1356], ["Si", 0.9996, 0.9955, 0.0898], ["Si", 0.2534, 0.2501, 0.0904], ["Si", 0.9987, 0.5002, 0.0914], ["Si", 0.2492, 0.7526, 0.0891], ["Si", 0.4979, 0.9997, 0.0904], ["Si", 0.7488, 0.2503, 0.0903], ["Si", 0.4977, 0.4989, 0.0892], ["Si", 0.7493, 0.7531, 0.0906], ["Si", 0.1259, 0.3771, 0.0472], ["Si", 0.3758, 0.1235, 0.044], ["Si", 0.1249, 0.8749, 0.0418], ["Si", 0.3725, 0.6261, 0.0433], ["Si", 0.621, 0.3702, 0.0438], ["Si", 0.8667, 0.1162, 0.0465], ["Si", 0.6239, 0.8779, 0.0451], ["Si", 0.8742, 0.6257, 0.0468], ["Si", 0.0132, 0.2291, 0.0094], ["Si", 0.2263, 0.0288, 0.9985], ["Si", 0.0149, 0.7261, 0.0004], ["Si", 0.223, 0.5221, 0.0008], ["Si", 0.5182, 0.2247, 0.998], ["Si", 0.7247, 0.0176, 0.9972], ["Si", 0.519, 0.735, 0.0011], ["Si", 0.7258, 0.5231, 0.0046], ["O", 0.0538, 0.1301, 0.8973], ["Ti", 0.0616, 0.5524, 0.5685], ["Ti", 0.527, 0.0894, 0.6586], ["O", 0.2243, 0.5415, 0.5557], ["Ti", 0.878, 0.347, 0.5359], ["Ga", 0.2315, 0.1691, 0.6308], ["O", 0.9709, 0.4159, 0.5902], ["O", 0.98, 0.4149, 0.7022], ["O", 0.785, 0.0235, 0.6947], ["Ga", 0.8442, 0.1771, 0.6977], ["Ti", 0.2701, 0.2813, 0.8242], ["O", 0.7619, 0.4645, 0.8596], ["O", 0.6971, 0.7196, 0.9068], ["O", 0.635, 0.136, 0.4683], ["O", 0.738, 0.6755, 0.8125], ["O", 0.6009, 0.9673, 0.6224], ["O", 0.8639, 0.7593, 0.7363], ["O", 0.5406, 0.5459, 0.4923], ["O", 0.4793, 0.7927, 0.9525], ["Ti", 0.9532, 0.2605, 0.9067], ["Ga", 0.3029, 0.8959, 0.6561], ["O", 0.6493, 0.4714, 0.6497], ["Ti", 0.0453, 0.3641, 0.6497], ["Ti", 0.6279, 0.639, 0.5295], ["O", 0.2666, 0.0038, 0.9471], ["O", 0.8847, 0.9858, 0.5753], ["O", 0.7982, 0.3289, 0.4824], ["O", 0.7233, 0.5574, 0.7319], ["O", 0.5233, 0.7544, 0.554], ["O", 0.9951, 0.7041, 0.5697], ["Ti", 0.7373, 0.2859, 0.8369], ["O", 0.7305, 0.2764, 0.7244], ["O", 0.5975, 0.6937, 0.6569], ["O", 0.9669, 0.2104, 0.5365], ["Ti", 0.4033, 0.7226, 0.7946], ["O", 0.9193, 0.5112, 0.7747], ["Ti", 0.5891, 0.278, 0.7514], ["O", 0.4758, 0.3901, 0.5807], ["O", 0.1931, 0.0211, 0.6655], ["O", 0.534, 0.4981, 0.9074], ["Ti", 0.3787, 0.8807, 0.5351], ["O", 0.0476, 0.9366, 0.7286], ["O", 0.381, 0.8512, 0.604], ["O", 0.3292, 0.5783, 0.8038], ["Ga", 0.8557, 0.7977, 0.8046], ["O", 0.5115, 0.1423, 0.7229], ["O", 0.9069, 0.8181, 0.8665], ["Ga", 0.4091, 0.0137, 0.7441], ["O", 0.0729, 0.6444, 0.72], ["O", 0.1118, 0.1198, 0.5906], ["O", 0.1197, 0.1338, 0.9931], ["O", 0.6285, 0.1673, 0.807], ["O", 0.4378, 0.9399, 0.6896], ["O", 0.4889, 0.9627, 0.5003], ["O", 0.2726, 0.8105, 0.7728], ["Ti", 0.6899, 0.5418, 0.9069], ["Ti", 0.3784, 0.4752, 0.7582], ["O", 0.7722, 0.4834, 0.9543], ["Ti", 0.1218, 0.7903, 0.7478], ["O", 0.9181, 0.2269, 0.6436], ["O", 0.9822, 0.1806, 0.7364], ["O", 0.5093, 0.4138, 0.7187], ["O", 0.7348, 0.7168, 0.4953], ["Ga", 0.9379, 0.1345, 0.5925], ["Ti", 0.1288, 0.0966, 0.7177], ["O", 0.7058, 0.5319, 0.5693], ["O", 0.3808, 0.3804, 0.4664], ["O", 0.4777, 0.6366, 0.7451], ["Ga", 0.0726, 0.7727, 0.8613], ["O", 0.3566, 0.5627, 0.6413], ["O", 0.2988, 0.7828, 0.4965], ["O", 0.619, 0.2231, 0.6422], ["O", 0.1678, 0.9081, 0.8656], ["Ti", 0.5832, 0.5614, 0.7022], ["O", 0.4665, 0.7404, 0.8513], ["Ti", 0.1975, 0.0456, 0.8924], ["O", 0.6343, 0.3994, 0.7966], ["Ga", 0.1633, 0.4919, 0.8948], ["Ga", 0.9904, 0.3418, 0.7643], ["O", 0.2324, 0.7663, 0.6848], ["Ti", 0.3259, 0.4574, 0.5946], ["Ti", 0.7322, 0.6086, 0.6244], ["O", 0.6218, 0.6273, 0.9904], ["O", 0.2247, 0.336, 0.6113], ["Ti", 0.5547, 0.8164, 0.6135], ["O", 0.3939, 0.1288, 0.6295], ["O", 0.8803, 0.8777, 0.4638], ["O", 0.9849, 0.4869, 0.5095], ["O", 0.7714, 0.9558, 0.9514], ["O", 0.9588, 0.7674, 0.9534], ["O", 0.0582, 0.0191, 0.4904], ["O", 0.9454, 0.2836, 0.9657], ["Ti", 0.6239, 0.9965, 0.8158], ["O", 0.9429, 0.8438, 0.6485], ["O", 0.29, 0.1372, 0.8528], ["Ti", 0.909, 0.5972, 0.7173], ["O", 0.1164, 0.6202, 0.9875], ["O", 0.2574, 0.4865, 0.7196], ["O", 0.1268, 0.634, 0.4678], ["O", 0.7335, 0.7642, 0.5944], ["O", 0.8688, 0.293, 0.8054], ["O", 0.1091, 0.5365, 0.6361], ["Ti", 0.144, 0.1094, 0.5288], ["Ti", 0.5482, 0.8054, 0.8969], ["O", 0.145, 0.2434, 0.6792], ["O", 0.0303, 0.3958, 0.8886], ["O", 0.1598, 0.647, 0.88], ["O", 0.2709, 0.0031, 0.5409], ["O", 0.4945, 0.925, 0.7857], ["O", 0.2582, 0.0871, 0.7533], ["O", 0.0309, 0.7683, 0.7992], ["O", 0.7662, 0.9389, 0.7978], ["O", 0.7914, 0.2284, 0.8889], ["O", 0.2198, 0.2318, 0.4992], ["O", 0.3957, 0.3215, 0.7857], ["Ga", 0.402, 0.4027, 0.9215], ["O", 0.452, 0.2738, 0.9532], ["Ti", 0.6256, 0.3516, 0.6047], ["Ti", 0.8963, 0.831, 0.5936], ["Ti", 0.2198, 0.5996, 0.6757], ["O", 0.1354, 0.3264, 0.7952], ["O", 0.5981, 0.9501, 0.8739], ["O", 0.295, 0.39, 0.8727], ["Ti", 0.7607, 0.5224, 0.7974], ["Ga", 0.8341, 0.828, 0.9211], ["O", 0.8665, 0.6007, 0.6574], ["Ga", 0.8891, 0.8995, 0.7024], ["O", 0.6235, 0.1237, 0.984], ["O", 0.2652, 0.4759, 0.9499], ["O", 0.7512, 0.2929, 0.5708]]}, "definitions": "The barrier for holes is the channel's valence edge less the insulator's, and that for electrons is the insulator's conduction edge less the channel's. By our own rule, the glass's valence edge passes over one filled level for every 20 anions, which in oxides usually puts it 0.2 to 0.7 eV under the highest, and with nitrogen can put it further. Its conduction edge passes over up to as many empty levels that are spread over fewer than ten atoms.", "run_times": ["r²SCAN and HSE06 on the channel's crystal in our DFT code (8 atoms): 26 s on 16 vCPUs (Intel Xeon).", "melt, quench and vibrations of the glass with PET-MAD, 6 runs (114 atoms): 1,503 to 3,183 s each on 4 vCPUs (AMD EPYC, Intel Xeon).", "r²SCAN relaxation of the glass in our DFT code, 6 runs (114 atoms): 190 to 636 s each on 16 vCPUs (AMD EPYC).", "levels of the glass in our DFT code, once with HSE06 and twice with dielectric-dependent PBE0, 6 runs (114 atoms): 344 to 808 s each on 16 vCPUs (AMD EPYC).", "melt and quench of the insulator on the channel with PET-MAD, 10 runs (218 atoms): 1,131 to 3,279 s each on 16 vCPUs (AMD EPYC).", "r²SCAN relaxation of the stack in our DFT code, 10 runs (218 atoms): 140 to 341 s each on 16 vCPUs (AMD EPYC, Intel Xeon)."]}